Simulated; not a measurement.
{"step": "CH3CH2CH* → CH3CH2C* + H*", "face": "D0₂₃-ZrAl₃(110)", "about": "Part of a network of reactions for the thermal atomic layer deposition of ZrAl3 on itself. The slab was cut from the crystal at rev-vdW-DF2's lattice (a = 4.007, c = 17.296 Å), and is 8.6 Å thick, with its lowest 57% of atoms held and Al outermost. In rev-vdW-DF2 it had the lowest surface energy of 26 endings of 5 low-index faces that aren't polar, each in its smallest cell, at chemical potentials midway between those of the film's equilibria with its two neighbouring solids. In rev-vdW-DF2's tests of this slab with Cl, CO and an adatom, a finer k-mesh than the energies' moved an energy of adsorption by up to 0.03 eV (1.9%), a wider cell (where the site was the same) by 0.01 eV (0.7%), and more held layers by 0.05 eV (3.6%), where the percentages are of those energies' mean size. The film is taken to be this form of the crystal, though it may grow in another, or be amorphous.", "method": "Plane-wave PAW DFT in our DFT code. rev-vdW-DF2 made the structures and vibrations, from starts that learned potentials proposed, and r²SCAN+rVV10, optB88-vdW and RPBE are single points on those structures. optB88-vdW is close kin to rev-vdW-DF2, so their agreement shows little, and RPBE has no dispersion, so it binds large fragments too weakly. A star marks what is adsorbed. Each fragment is alone in its cell on a clean face, where a film that grows is crowded and rough. Energies are electronic, with no zero-point energy unless they say so. The slab is Al66Zr18, with its lowest 48 atoms held, in a cell of 1.47 nm² by 25 Å, with a dipole correction. Its k-mesh is 2×2 shifted for structures and 3×3 shifted for energies, which are extrapolated from a Gaussian smearing of 0.2 eV. Each energy had a search for lower electronic states. rev-vdW-DF2's also tested for a magnet, and the other methods have spin only where it found one. Wavenumbers are with the slab held still, so by the reduced mass the stretch of a bond to one of its atoms is too low, by up to about half where that atom is much the lighter. Reactants and products are each at their lowest found, and apart, from runs that aren't among those timed here. Atoms count as bonded within 1.22 times the sum of their covalent radii plus 0.1 Å, and hollows of different stacking aren't told apart.", "search": "The learned potential PET-MAD began 18 scans and 40 guesses with the bonds half made, and refined the lowest, which it also tried at 24 other places. Another learned potential climbed from 32 copies of the lowest tops. DFT tried 3 of the lowest paths, and a lower one may exist. Moves between sites and conformers are taken to be faster than the step. One calculator jumped between all these structures, which is the likely cause of any warning on its trajectory's energy.", "known_errors": ["Against 15 barriers of small molecules on Ru, Rh, Ir and NiAl, derived from measurements (three are those of functionals that match molecular beams, one of them RPBE), the mean absolute error was 0.41 eV (46% of the mean size) in rev-vdW-DF2, 0.50 (55%) in r²SCAN+rVV10, 0.35 (39%) in optB88-vdW and 0.16 (18%) in RPBE. On average rev-vdW-DF2 put the 7 from the gas 0.56 eV (77%) too low, the 5 splittings on the surface 0.29 eV (31%) too low and the 3 recombinations 0.28 eV (22%) too high. In rev-vdW-DF2, 29 differences between them of over 0.2 eV (0.87 on average) were 58% off, and 86% had the right sign. So rev-vdW-DF2 missed our pass mark (0.2 eV and 25%, with differences under 50% off and 85% right in sign). RPBE met it. Trends between faces are barely tested. No measured case had a halogen, a precursor or a large ligand, or was on Mo or a silicide.", "A random 162 steps were searched again on PET-MAD alone, about three times as hard and from another seed. In rev-vdW-DF2 its top was over 0.1 eV lower (about 14% of a typical barrier) in 24, and that much higher in 11. Only 10 of the lower ones were converged saddles that lead to the products, and those were at most 0.5 eV lower.", "As a test of the program alone, VASP made r²SCAN+rVV10 single points on the same structures for 1099 steps of smaller fragments without spin. Its barriers differed from our DFT code's by a mean 0.004 eV (0.6% of their mean size), and by at most 0.03."], "outcome": "The top is a saddle that was converged on DFT's forces, with a negative curvature along its mode. DFT relaxations from its two sides gave the structures before and after it. Those could stop at 0.05 eV/Å, so either may be a shelf and no true minimum.", "top_above_the_reactants_eV": {"rev-vdW-DF2": 1.12, "r²SCAN+rVV10": 1.22, "optB88-vdW": 1.16, "RPBE": 1.33, "range": "0.21 eV, 17% of their mean size (0.10 eV without RPBE)"}, "reaction_energy_eV": {"rev-vdW-DF2": 0.56, "r²SCAN+rVV10": 0.49, "optB88-vdW": 0.55, "RPBE": 0.72, "range": "0.23 eV, 40% of their mean size (0.07 eV without RPBE)", "signs": "agree"}, "rates": {"about": "By transition-state theory, at kT/h over the highest in free energy of the top and the two sides, with no tunnelling, diffusion or count of equivalent paths. Where two fragments meet, a constant is per site, and is to be multiplied by both coverages. The adsorbate's atoms vibrate harmonically on a rigid slab, with imaginary modes and those under 50 cm⁻¹ raised to that, which understates the entropy of what is loosely bound.", "°C": [200, 300, 400], "forward": {"rev-vdW-DF2_zero_point_change_to_the_top_eV": -0.16, "rev-vdW-DF2_prefactor_over_the_top_at_300_°C_per_s": "8.1e+12", "log10_rate_constant_per_s": {"rev-vdW-DF2": [2.7, 4.5, 5.9], "r²SCAN+rVV10": [1.6, 3.7, 5.1], "optB88-vdW": [2.2, 4.1, 5.5], "RPBE": [0.4, 2.7, 4.2], "range": [2.3, 1.8, 1.7], "range_without_RPBE": [1.1, 0.8, 0.8]}}, "backward": {"rev-vdW-DF2_zero_point_change_to_the_top_eV": -0.03, "rev-vdW-DF2_prefactor_over_the_top_at_300_°C_per_s": "4.5e+12", "log10_rate_constant_per_s": {"rev-vdW-DF2": [7.0, 8.0, 8.7], "r²SCAN+rVV10": [5.2, 6.5, 7.5], "optB88-vdW": [6.4, 7.5, 8.3], "RPBE": [6.4, 7.5, 8.3], "range": [1.8, 1.5, 1.2], "range_without_RPBE": [1.8, 1.5, 1.2]}}}, "in_rev-vdW-DF2": {"apart": {"CH3CH2CH*": "C to 2 Al", "CH3CH2C*": "C to 2 Al and 1 Zr", "H*": "H to 2 Al"}, "along_the_path": {"before": {"eV_against_the_top_on_the_structures_mesh": -0.66, "parting_C1–H2_Å": 1.15, "bonded": "C to 2 Al and 1 Zr; H to 1 Zr"}, "top": {"eV_against_the_top_on_the_structures_mesh": 0.0, "parting_C1–H2_Å": 1.72, "bonded": "C to 2 Al and 1 Zr; H to 1 Zr"}, "after": {"eV_against_the_top_on_the_structures_mesh": -0.21, "parting_C1–H2_Å": 2.46, "bonded": "C to 2 Al and 1 Zr; H to 2 Al and 1 Zr"}}, "at_the_top": {"bonds_to_the_slab_Å": {"C1–Al(s)": [1.97, 1.99], "C1–Zr(s)": [2.46], "H2–Zr(s)": [1.94]}, "own_bonds_Å": {"C1–C3": 1.53, "C3–H4": 1.11, "C3–H5": 1.11, "C3–C6": 1.53, "C6–H7": 1.1, "C6–H8": 1.1, "C6–H9": 1.1}, "bader_charge_e": -2.04, "bader_charges_e": {"C1": -1.6, "H2": -0.45, "C3": 0.07, "H4": -0.03, "H5": -0.02, "C6": 0.03, "H7": -0.02, "H8": -0.01, "H9": -0.02}, "work_function_eV": {"clean": 4.21, "with_it": 4.17}, "d_band_centre_of_the_bonded_atoms_when_clean_eV": 1.24, "largest_move_of_a_slab_atom_Å": 0.23, "wavenumbers_cm-1": "913i 62 87 137 178 262 388 427 478 534 779 885 1028 1045 1060 1234 1273 1355 1420 1435 1441 1533 2839 2860 2923 2982 2999", "structure_Å": "C1 0.00 0.00 0.65; H2 1.48 -0.85 0.46; C3 0.13 -0.26 2.15; H4 0.00 -1.34 2.35; H5 1.15 -0.01 2.49; C6 -0.87 0.53 2.99; H7 -0.76 1.61 2.84; H8 -0.74 0.32 4.07; H9 -1.91 0.27 2.73; Zr(s) 0.94 -0.98 -1.40; Al(s) -1.73 -0.52 -0.20; Al(s) 0.41 1.74 -0.17"}}, "run_times": ["a search for a fragment's poses with the learned potential PET-MAD (93 atoms): 528 s on 16 vCPUs (Intel Xeon).", "a search for a step's saddles with the learned potential PET-MAD (93 atoms): 1,548 s on 16 vCPUs (Intel Xeon).", "rev-vdW-DF2 search for a saddle and its ends in our DFT code, with the learned potential PET-MAD choosing the steps, 2 runs (93 atoms): 628 to 1,133 s each on 16 vCPUs (Intel Xeon).", "rev-vdW-DF2 relaxation of a slab in our DFT code (84 atoms): 34 s on 16 vCPUs (Intel Xeon).", "rev-vdW-DF2 single point on a slab in our DFT code, with a search for lower electronic states, 3 runs (84 to 93 atoms): 63 to 334 s each on 16 vCPUs (AMD EPYC, Intel Xeon).", "r²SCAN+rVV10 single point on a slab in our DFT code, with a search for lower electronic states, 2 runs (84 to 93 atoms): 99 to 137 s each on 16 vCPUs (AMD EPYC).", "optB88-vdW single point on a slab in our DFT code, with a search for lower electronic states, 2 runs (84 to 93 atoms): 56 to 83 s each on 16 vCPUs (AMD EPYC, Intel Xeon).", "RPBE single point on a slab in our DFT code, with a search for lower electronic states, 2 runs (84 to 93 atoms): 31 to 37 s each on 16 vCPUs (AMD EPYC).", "searches for saddles and their ends with a learned potential, and not DFT (93 atoms): 31 s on one shared H100.", "rev-vdW-DF2 force constants of an adsorbate by finite differences in our DFT code, 2 runs (93 atoms): 540 to 590 s each on 16 vCPUs (Intel Xeon)."]}